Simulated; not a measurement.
{"material": "amorphous Mg₀.₈Nb₀.₂O₁.₁₁N₀.₁₂ on monolayer MoTe₂", "family": "amorphous insulators on monolayer channels", "design": {"channel": "MoTe2", "host": "Mg", "guest": "Nb", "share": 0.2, "nitrogen": 0.1}, "what": "one periodic stack of amorphous Mg₀.₈Nb₀.₂O₁.₁₁N₀.₁₂ and monolayer MoTe₂, with two interfaces", "formula": "Mg60Mo12Nb15H8N9O88Te24", "method": "A stack is periodic, with one perfect trigonal prismatic sheet of 12 formula units between the two faces of a film of the insulator. The film was melted and quenched alone by the learned potential PET-MAD, with every mass set to 25 u, and four hydrogens on each face, which extra anions balance (two H₂O in an oxide). Restraints kept it within 21 Å, the anions apart, and each hydrogen on an anion near its face. That potential, with D3's dispersion, laid the sheet on the film and set the stack's height. Then r²SCAN+rVV10 relaxed its atoms for up to about eight steps at Γ, and r²SCAN at one other k-point lined up the sheet and the film's middle by the potentials at their atoms. The insulator's edges are medians over 6 cells of the glass alone, which PET-MAD quenched and r²SCAN relaxed. They are from PBE0 with 1/ε∞ of exact exchange, in one snapshot of PET-MAD's zero-point and 300 K vibrations. The sheet is cut from the 2H crystal, as r²SCAN+rVV10 relaxes that. Its edges are the free sheet's in HSE06, each moved as spin–orbit coupling moves r²SCAN's. The code is our DFT code, but for the crystal, the spin–orbit shifts and the glass's ε∞, which are VASP's.", "check_against_measurements": {"summary": "This method failed its check, against 20 barriers for holes by photoemission on MoS₂ and WS₂ of one or more layers. A change of insulator was 1.31 eV off (root mean square), where 0.5 was allowed and predicting no change gives 1.28. The values were 1.0 eV off, and the worst, one each of TiO₂ and ZnO, 2.5 eV. Three changes of channel on silica were 0.95 eV off, against 0.57. Six conduction edges by internal photoemission were from 0.4 eV too low to 1.4 eV too high. These figures are from before hydrogen was tethered to the anions in the melt. The channel's gap, which the barrier for electrons subtracts, is unchecked, as are the density, the permittivity and the bonds.", "properties": {}}, "caveats": ["The barriers rest on the dipoles of the film's faces, which the potential and the assumed amount of hydrogen set, and the standard errors leave that out. The potential feels no long-range field, and nothing keeps a film unpolarised. So a stack's barriers are for the film's middle, between faces whose own can differ by 2 eV. An insulator that is grown on a sheet may meet it quite differently, and its screening of the sheet's gap isn't included.", "A stack has a gap if r²SCAN gives it over 0.3 eV at its one k-point. The others are averaged in, and the mean is unsound if they are the majority.", "By our own rule, a cell is partly crystallised if its cations' strongest Bragg peak is over half a perfect crystal's. Glassy ones have 0.15 to 0.4 of it, and some lie between.", "The hybrid's gaps of these glasses can miss those of real films by about 2 eV either way. Silica's is 9.9 eV against a measured 8.9 (Afanas'ev and Stesmans, 2000).", "The quick quench leaves defects in some films, such as molecules of water, or silicon with under four anions."], "this_stack": {"electron_barrier_ev": 2.128, "hole_barrier_ev": 1.909, "r2scan_gap_at_one_k_point_ev": 1.396}, "mean_of_all_stacks": {"electron_barrier_ev": 2.104, "hole_barrier_ev": 1.933, "percent_with_a_gap": 100.0}, "partly_crystallised": false, "strongest_bragg_peak_of_the_cations": 0.169, "closest_pair_across_without_hydrogen": {"atoms": "Te–O", "angstrom": 2.68}, "hydrogens_on_no_anion": 0, "oxygens_with_two_or_more_hydrogens": 0, "quench_ps": 15.3, "structure_from_learned_potential": {"lattice_angstrom": [[12.271, 0.0, 0.0], [-6.135, 10.627, 0.0], [0.0, 0.0, 26.058]], "sites_fractional": [["Mo", 0.1671, 0.6268, 0.0701], ["Te", 0.836, 0.2953, 0.0017], ["Te", 0.833, 0.2935, 0.1394], ["Mo", 0.3361, 0.9611, 0.0693], ["Te", 0.9994, 0.627, 0.0026], ["Te", 0.0018, 0.6265, 0.1404], ["Mo", 0.1699, 0.1279, 0.0729], ["Te", 0.8352, 0.794, 0.0021], ["Te", 0.8335, 0.7935, 0.1404], ["Mo", 0.3335, 0.4602, 0.0713], ["Te", 0.0043, 0.1271, 0.0038], ["Te", 0.0013, 0.128, 0.1406], ["Mo", 0.501, 0.7937, 0.0686], ["Te", 0.1673, 0.4596, 0.0018], ["Te", 0.1671, 0.4617, 0.1399], ["Mo", 0.5002, 0.2933, 0.071], ["Te", 0.1662, 0.9597, 0.0033], ["Te", 0.1709, 0.9599, 0.1402], ["Mo", 0.6673, 0.6291, 0.0704], ["Te", 0.3334, 0.2932, 0.0026], ["Te", 0.3363, 0.2954, 0.1413], ["Mo", 0.8358, 0.9606, 0.071], ["Te", 0.4996, 0.6255, 0.0011], ["Te", 0.4999, 0.6287, 0.1394], ["Mo", 0.6677, 0.1273, 0.0692], ["Te", 0.3337, 0.7933, 0.0003], ["Te", 0.3355, 0.7948, 0.1372], ["Mo", 0.8342, 0.4613, 0.0712], ["Te", 0.5018, 0.1285, 0.0004], ["Te", 0.5016, 0.1267, 0.1388], ["Mo", 0.0005, 0.7934, 0.0721], ["Te", 0.6673, 0.461, 0.0023], ["Te", 0.6665, 0.4614, 0.139], ["Mo", 0.0014, 0.2946, 0.0713], ["Te", 0.6709, 0.9616, 0.0007], ["Te", 0.6665, 0.9589, 0.1373], ["Mg", 0.4209, 0.3668, 0.6026], ["O", 0.8824, 0.2796, 0.4487], ["Mg", 0.0771, 0.7722, 0.5987], ["O", 0.7558, 0.316, 0.5515], ["O", 0.6423, 0.7696, 0.3851], ["Nb", 0.6147, 0.4044, 0.6808], ["O", 0.0518, 0.7615, 0.4438], ["O", 0.6384, 0.497, 0.754], ["Mg", 0.8162, 0.5759, 0.3317], ["O", 0.9676, 0.5877, 0.5983], ["O", 0.8989, 0.5495, 0.7957], ["O", 0.0275, 0.3306, 0.5389], ["N", 0.9583, 0.1336, 0.6757], ["O", 0.5024, 0.026, 0.5277], ["O", 0.4979, 0.2733, 0.3836], ["Mg", 0.9729, 0.5191, 0.6677], ["O", 0.5256, 0.2839, 0.4992], ["O", 0.8079, 0.4452, 0.7081], ["O", 0.1513, 0.8284, 0.7803], ["Mg", 0.5498, 0.0833, 0.682], ["O", 0.4544, 0.0975, 0.2971], ["Mg", 0.7898, 0.4846, 0.5784], ["O", 0.9876, 0.3923, 0.6295], ["O", 0.294, 0.8235, 0.5093], ["O", 0.2446, 0.4733, 0.4632], ["Mg", 0.4933, 0.9701, 0.2814], ["Mg", 0.4893, 0.7671, 0.3544], ["O", 0.5353, 0.6776, 0.2902], ["Mg", 0.6107, 0.9377, 0.5445], ["O", 0.4904, 0.8726, 0.6105], ["Nb", 0.9173, 0.2318, 0.3756], ["O", 0.1445, 0.0492, 0.6984], ["Nb", 0.0623, 0.3646, 0.4693], ["O", 0.9291, 0.1535, 0.8936], ["O", 0.1721, 0.4199, 0.7354], ["Mg", 0.2693, 0.65, 0.4934], ["O", 0.1068, 0.2406, 0.8048], ["O", 0.4683, 0.0864, 0.6169], ["O", 0.891, 0.3242, 0.8297], ["Nb", 0.2693, 0.6103, 0.754], ["Mg", 0.0621, 0.8899, 0.8564], ["O", 0.5088, 0.7485, 0.525], ["O", 0.6054, 0.3728, 0.6089], ["O", 0.2262, 0.3581, 0.6411], ["N", 0.8469, 0.0354, 0.7762], ["Mg", 0.2249, 0.1074, 0.5561], ["Mg", 0.5804, 0.8955, 0.7914], ["O", 0.3154, 0.1931, 0.6182], ["O", 0.7695, 0.4496, 0.4386], ["Mg", 0.8359, 0.8945, 0.3923], ["O", 0.2407, 0.7584, 0.6074], ["Mg", 0.8121, 0.1305, 0.8392], ["Mg", 0.4405, 0.9116, 0.4609], ["Mg", 0.2054, 0.7027, 0.3051], ["Mg", 0.068, 0.5087, 0.568], ["O", 0.7954, 0.0698, 0.5528], ["N", 0.7934, 0.8278, 0.5929], ["O", 0.6485, 0.7753, 0.803], ["O", 0.0718, 0.4109, 0.3842], ["Mg", 0.2324, 0.7754, 0.6809], ["Mg", 0.8114, 0.0389, 0.4785], ["N", 0.7769, 0.2178, 0.3442], ["O", 0.8335, 0.0594, 0.4017], ["O", 0.3111, 0.2413, 0.4267], ["Mg", 0.751, 0.0309, 0.3057], ["O", 0.4721, 0.4186, 0.68], ["Mg", 0.0381, 0.1047, 0.8579], ["Mg", 0.7428, 0.2963, 0.478], ["Nb", 0.8386, 0.7735, 0.5303], ["O", 0.3542, 0.6666, 0.68], ["O", 0.743, 0.6267, 0.2701], ["Mg", 0.5244, 0.8277, 0.6819], ["O", 0.1715, 0.844, 0.3348], ["O", 0.0727, 0.7443, 0.8758], ["Mg", 0.0777, 0.6573, 0.8139], ["Mg", 0.0461, 0.07, 0.3206], ["O", 0.0666, 0.537, 0.2818], ["Mg", 0.3579, 0.2949, 0.3551], ["O", 0.7329, 0.1553, 0.6524], ["O", 0.2328, 0.9544, 0.5855], ["O", 0.447, 0.3967, 0.2876], ["O", 0.4069, 0.7253, 0.4293], ["O", 0.5545, 0.2459, 0.7118], ["O", 0.9761, 0.6204, 0.3626], ["O", 0.6677, 0.0862, 0.2515], ["O", 0.6205, 0.9851, 0.7219], ["Nb", 0.5838, 0.7389, 0.4576], ["N", 0.7854, 0.8421, 0.4758], ["Mg", 0.5756, 0.6222, 0.7572], ["Mg", 0.3968, 0.2049, 0.2632], ["Mg", 0.075, 0.3418, 0.6739], ["Mg", 0.6417, 0.4792, 0.4763], ["Nb", 0.3899, 0.5184, 0.299], ["O", 0.8465, 0.9407, 0.3109], ["Nb", 0.0289, 0.7979, 0.3776], ["Mg", 0.8188, 0.6087, 0.7362], ["O", 0.083, 0.1312, 0.5755], ["Mg", 0.1417, 0.108, 0.4421], ["O", 0.7448, 0.5917, 0.66], ["O", 0.6336, 0.0309, 0.8404], ["Mg", 0.1568, 0.1725, 0.6448], ["O", 0.2462, 0.0618, 0.4867], ["Mg", 0.554, 0.125, 0.8431], ["N", 0.6299, 0.7427, 0.6923], ["Mg", 0.6797, 0.3183, 0.3809], ["Mg", 0.3403, 0.9216, 0.7743], ["O", 0.354, 0.9524, 0.7007], ["Mg", 0.2688, 0.5453, 0.3953], ["Mg", 0.8479, 0.2442, 0.5878], ["O", 0.0884, 0.0079, 0.7948], ["O", 0.7083, 0.404, 0.315], ["Nb", 0.0698, 0.8855, 0.7328], ["O", 0.6227, 0.9499, 0.4624], ["O", 0.0146, 0.2169, 0.3192], ["O", 0.3946, 0.5501, 0.7591], ["Nb", 0.8136, 0.1226, 0.7069], ["O", 0.0412, 0.9699, 0.3885], ["Mg", 0.6514, 0.0559, 0.3992], ["O", 0.8537, 0.7426, 0.3607], ["Nb", 0.6671, 0.6864, 0.6349], ["Mg", 0.3119, 0.0606, 0.6567], ["O", 0.1307, 0.616, 0.7179], ["Mg", 0.3561, 0.3977, 0.4615], ["Mg", 0.0514, 0.3636, 0.7946], ["N", 0.8998, 0.9018, 0.8643], ["Mg", 0.0408, 0.1122, 0.7483], ["Nb", 0.3753, 0.9281, 0.578], ["O", 0.4949, 0.5786, 0.6083], ["O", 0.7532, 0.5937, 0.5322], ["O", 0.3692, 0.0056, 0.4155], ["Mg", 0.5241, 0.3158, 0.7803], ["O", 0.3697, 0.2939, 0.7999], ["Nb", 0.8235, 0.8755, 0.7964], ["O", 0.8904, 0.2882, 0.7376], ["Mg", 0.9585, 0.5618, 0.4362], ["O", 0.5793, 0.9447, 0.3385], ["Mg", 0.906, 0.0315, 0.5953], ["Mg", 0.278, 0.3703, 0.7808], ["Mg", 0.3681, 0.5059, 0.6755], ["O", 0.0112, 0.8292, 0.5381], ["O", 0.244, 0.1365, 0.3138], ["O", 0.1741, 0.0707, 0.8842], ["O", 0.2523, 0.4506, 0.2575], ["O", 0.0627, 0.2138, 0.4524], ["O", 0.3954, 0.0696, 0.815], ["Mg", 0.181, 0.3363, 0.5677], ["Mg", 0.7171, 0.7556, 0.3125], ["O", 0.0763, 0.7961, 0.675], ["O", 0.3449, 0.4484, 0.3667], ["N", 0.5335, 0.5681, 0.468], ["Mg", 0.1697, 0.8793, 0.4952], ["O", 0.1626, 0.5545, 0.8132], ["Mg", 0.5699, 0.2151, 0.5642], ["Mg", 0.617, 0.4427, 0.2628], ["O", 0.5603, 0.2876, 0.2278], ["O", 0.3462, 0.8165, 0.2596], ["Mg", 0.1065, 0.4071, 0.3024], ["Nb", 0.4322, 0.1726, 0.4432], ["O", 0.3135, 0.6329, 0.3309], ["O", 0.3869, 0.7844, 0.7753], ["O", 0.6577, 0.2948, 0.8126], ["O", 0.3422, 0.373, 0.5373], ["O", 0.0709, 0.5374, 0.4838], ["O", 0.2566, 0.5553, 0.5591], ["Mg", 0.2734, 0.1241, 0.8189], ["Nb", 0.8152, 0.3791, 0.7811], ["Mg", 0.3103, 0.0226, 0.3423], ["Mg", 0.6429, 0.2327, 0.2796], ["O", 0.6075, 0.1753, 0.433], ["N", 0.8948, 0.7976, 0.7489], ["Mg", 0.3543, 0.688, 0.6052], ["Mg", 0.4266, 0.5611, 0.5382], ["H", 0.9965, 0.5265, 0.3022], ["H", 0.6856, 0.0905, 0.2154], ["H", 0.792, 0.6694, 0.2402], ["H", 0.369, 0.7593, 0.2442], ["H", 0.2105, 0.0914, 0.9179], ["H", 0.8427, 0.8718, 0.8956], ["H", 0.9652, 0.237, 0.9075], ["H", 0.0387, 0.7005, 0.9075]]}, "structure_after_r2scan": {"lattice_angstrom": [[12.271, 0.0, 0.0], [-6.135, 10.627, 0.0], [0.0, 0.0, 26.058]], "sites_fractional": [["Mo", 0.1771, 0.5438, 0.0682], ["Te", 0.8469, 0.2169, 0.0027], ["Te", 0.8497, 0.219, 0.1348], ["Mo", 0.3465, 0.8872, 0.0688], ["Te", 0.0162, 0.551, 0.9983], ["Te", 0.016, 0.5503, 0.1385], ["Mo", 0.1758, 0.0435, 0.0703], ["Te", 0.8478, 0.7171, 0.0022], ["Te", 0.8483, 0.716, 0.1351], ["Mo", 0.3467, 0.3881, 0.0697], ["Te", 0.0152, 0.0492, 1.0], ["Te", 0.0143, 0.0503, 0.1398], ["Mo", 0.5205, 0.7177, 0.0687], ["Te", 0.1817, 0.3818, 0.9985], ["Te", 0.1799, 0.3824, 0.1392], ["Mo", 0.5246, 0.221, 0.0698], ["Te", 0.1819, 0.8849, 0.9992], ["Te", 0.181, 0.8815, 0.1398], ["Mo", 0.6764, 0.5429, 0.0684], ["Te", 0.3496, 0.2171, 0.0041], ["Te", 0.3496, 0.2168, 0.1367], ["Mo", 0.8473, 0.8892, 0.0694], ["Te", 0.5137, 0.5493, 0.9993], ["Te", 0.5155, 0.5504, 0.1389], ["Mo", 0.6756, 0.0441, 0.0691], ["Te", 0.3487, 0.7169, 0.0011], ["Te", 0.3475, 0.7148, 0.1352], ["Mo", 0.8488, 0.3912, 0.0678], ["Te", 0.515, 0.0515, 0.9994], ["Te", 0.5121, 0.0498, 0.1381], ["Mo", 0.0213, 0.7176, 0.0686], ["Te", 0.6821, 0.3838, 0.9976], ["Te", 0.6859, 0.3855, 0.1403], ["Mo", 0.0205, 0.2162, 0.0687], ["Te", 0.6817, 0.8842, 0.9987], ["Te", 0.6805, 0.8834, 0.1396], ["Mg", 0.4189, 0.3853, 0.6036], ["O", 0.8773, 0.2989, 0.4477], ["Mg", 0.0747, 0.789, 0.5998], ["O", 0.7531, 0.3318, 0.5517], ["O", 0.6387, 0.7875, 0.3852], ["Nb", 0.617, 0.4214, 0.6814], ["O", 0.0478, 0.7776, 0.4432], ["O", 0.6407, 0.5169, 0.7554], ["Mg", 0.8092, 0.5893, 0.3313], ["O", 0.9647, 0.6044, 0.5982], ["O", 0.8983, 0.5633, 0.7963], ["O", 0.0234, 0.3472, 0.5388], ["N", 0.9589, 0.1525, 0.6765], ["O", 0.4972, 0.0433, 0.5282], ["O", 0.4906, 0.2885, 0.384], ["Mg", 0.9705, 0.5359, 0.6678], ["O", 0.5216, 0.2996, 0.4996], ["O", 0.8057, 0.4597, 0.7089], ["O", 0.1452, 0.8417, 0.7855], ["Mg", 0.5494, 0.1005, 0.6835], ["O", 0.4497, 0.1118, 0.2961], ["Mg", 0.7879, 0.5011, 0.5778], ["O", 0.9867, 0.4093, 0.6299], ["O", 0.2904, 0.8398, 0.5102], ["O", 0.2382, 0.4871, 0.4625], ["Mg", 0.4889, 0.9844, 0.2785], ["Mg", 0.4867, 0.784, 0.3541], ["O", 0.5323, 0.6923, 0.2902], ["Mg", 0.6085, 0.9549, 0.5448], ["O", 0.4873, 0.889, 0.6107], ["Nb", 0.9109, 0.2485, 0.3751], ["O", 0.1415, 0.063, 0.6981], ["Nb", 0.0559, 0.3785, 0.469], ["O", 0.9342, 0.1626, 0.8944], ["O", 0.1698, 0.4346, 0.737], ["Mg", 0.2623, 0.6645, 0.4934], ["O", 0.1084, 0.2574, 0.807], ["O", 0.4663, 0.1022, 0.6186], ["O", 0.8911, 0.3397, 0.8314], ["Nb", 0.2669, 0.6243, 0.7549], ["Mg", 0.0676, 0.9005, 0.8539], ["O", 0.5089, 0.7661, 0.5256], ["O", 0.6052, 0.3897, 0.6097], ["O", 0.2272, 0.3772, 0.6421], ["N", 0.849, 0.0493, 0.7762], ["Mg", 0.2231, 0.1253, 0.5569], ["Mg", 0.5788, 0.9106, 0.7921], ["O", 0.315, 0.2115, 0.6189], ["O", 0.763, 0.4648, 0.4386], ["Mg", 0.8328, 0.9106, 0.3917], ["O", 0.2384, 0.7746, 0.6081], ["Mg", 0.8169, 0.1448, 0.8403], ["Mg", 0.4369, 0.9282, 0.4615], ["Mg", 0.2055, 0.7216, 0.3021], ["Mg", 0.063, 0.5247, 0.5674], ["O", 0.793, 0.0861, 0.5529], ["N", 0.789, 0.842, 0.5932], ["O", 0.6478, 0.7902, 0.8033], ["O", 0.0662, 0.4272, 0.3841], ["Mg", 0.2317, 0.7895, 0.6816], ["Mg", 0.8098, 0.0542, 0.4784], ["N", 0.7703, 0.2322, 0.3437], ["O", 0.8283, 0.0759, 0.4009], ["O", 0.3042, 0.2565, 0.4269], ["Mg", 0.7471, 0.0471, 0.305], ["O", 0.4762, 0.4405, 0.6809], ["Mg", 0.0443, 0.1158, 0.8589], ["Mg", 0.7352, 0.3106, 0.4781], ["Nb", 0.8355, 0.7894, 0.5307], ["O", 0.352, 0.6832, 0.6807], ["O", 0.7369, 0.6396, 0.2691], ["Mg", 0.5242, 0.8437, 0.6818], ["O", 0.1667, 0.8588, 0.3339], ["O", 0.0599, 0.7491, 0.8798], ["Mg", 0.0742, 0.6682, 0.8181], ["Mg", 0.0417, 0.0858, 0.3209], ["O", 0.0617, 0.5553, 0.283], ["Mg", 0.3506, 0.3097, 0.3549], ["O", 0.7323, 0.1696, 0.6531], ["O", 0.2299, 0.9717, 0.5878], ["O", 0.4364, 0.4096, 0.2872], ["O", 0.4039, 0.7415, 0.4301], ["O", 0.5552, 0.2637, 0.7136], ["O", 0.9685, 0.6344, 0.3627], ["O", 0.6653, 0.1002, 0.2499], ["O", 0.6183, 0.9994, 0.7226], ["Nb", 0.5803, 0.7556, 0.4575], ["N", 0.7846, 0.8591, 0.476], ["Mg", 0.5747, 0.6375, 0.7574], ["Mg", 0.3875, 0.2165, 0.2622], ["Mg", 0.0749, 0.3601, 0.6746], ["Mg", 0.637, 0.4954, 0.4764], ["Nb", 0.3843, 0.5356, 0.2982], ["O", 0.8427, 0.957, 0.3106], ["Nb", 0.0243, 0.8123, 0.3768], ["Mg", 0.8202, 0.6251, 0.7372], ["O", 0.081, 0.1489, 0.5761], ["Mg", 0.1355, 0.1221, 0.4424], ["O", 0.7463, 0.6091, 0.6609], ["O", 0.6386, 0.0475, 0.8403], ["Mg", 0.155, 0.1902, 0.6452], ["O", 0.2437, 0.0786, 0.4875], ["Mg", 0.5561, 0.1392, 0.843], ["N", 0.6268, 0.7562, 0.6925], ["Mg", 0.6716, 0.3321, 0.3808], ["Mg", 0.335, 0.9316, 0.7766], ["O", 0.3463, 0.9667, 0.7029], ["Mg", 0.2637, 0.5628, 0.3949], ["Mg", 0.846, 0.26, 0.5879], ["O", 0.0955, 0.0282, 0.795], ["O", 0.6987, 0.4172, 0.315], ["Nb", 0.0705, 0.9015, 0.7341], ["O", 0.6198, 0.9663, 0.4628], ["O", 0.0096, 0.2336, 0.3194], ["O", 0.393, 0.5648, 0.76], ["Nb", 0.8135, 0.1375, 0.7076], ["O", 0.0366, 0.9848, 0.3885], ["Mg", 0.6466, 0.0706, 0.3986], ["O", 0.8486, 0.7577, 0.3597], ["Nb", 0.665, 0.6997, 0.6355], ["Mg", 0.3101, 0.0789, 0.6582], ["O", 0.1295, 0.6301, 0.7188], ["Mg", 0.3509, 0.4134, 0.4617], ["Mg", 0.0524, 0.38, 0.7973], ["N", 0.9031, 0.9128, 0.8636], ["Mg", 0.0421, 0.1294, 0.7498], ["Nb", 0.3715, 0.9448, 0.5791], ["O", 0.4928, 0.5947, 0.6082], ["O", 0.7483, 0.6094, 0.5327], ["O", 0.3623, 0.0204, 0.4157], ["Mg", 0.5291, 0.3417, 0.7818], ["O", 0.3707, 0.3085, 0.8014], ["Nb", 0.8223, 0.889, 0.797], ["O", 0.8856, 0.3011, 0.7394], ["Mg", 0.9524, 0.576, 0.4363], ["O", 0.574, 0.9605, 0.3371], ["Mg", 0.9037, 0.0476, 0.5953], ["Mg", 0.2787, 0.3848, 0.7818], ["Mg", 0.3701, 0.5244, 0.6764], ["O", 0.0084, 0.8457, 0.5384], ["O", 0.2381, 0.1504, 0.3139], ["O", 0.178, 0.0774, 0.8857], ["O", 0.2463, 0.4722, 0.257], ["O", 0.053, 0.2253, 0.4533], ["O", 0.3925, 0.0752, 0.8192], ["Mg", 0.1803, 0.3593, 0.5684], ["Mg", 0.7148, 0.772, 0.3114], ["O", 0.0728, 0.8065, 0.6776], ["O", 0.3372, 0.4643, 0.3655], ["N", 0.5294, 0.5854, 0.4674], ["Mg", 0.1658, 0.8949, 0.4944], ["O", 0.1625, 0.57, 0.8148], ["Mg", 0.5663, 0.2315, 0.5651], ["Mg", 0.6065, 0.4568, 0.2639], ["O", 0.5517, 0.3033, 0.2269], ["O", 0.34, 0.8351, 0.254], ["Mg", 0.1006, 0.4243, 0.3026], ["Nb", 0.4259, 0.1875, 0.4438], ["O", 0.3117, 0.6529, 0.3308], ["O", 0.385, 0.7984, 0.7767], ["O", 0.6559, 0.3109, 0.8146], ["O", 0.3401, 0.3904, 0.5376], ["O", 0.0661, 0.5534, 0.484], ["O", 0.2536, 0.5711, 0.559], ["Mg", 0.2786, 0.1388, 0.8209], ["Nb", 0.8133, 0.3925, 0.7826], ["Mg", 0.3056, 0.0374, 0.3421], ["Mg", 0.6371, 0.2468, 0.2791], ["O", 0.6002, 0.1885, 0.433], ["N", 0.8958, 0.8152, 0.7498], ["Mg", 0.3521, 0.7039, 0.6053], ["Mg", 0.4258, 0.5788, 0.5382], ["H", 0.9969, 0.5489, 0.3061], ["H", 0.6905, 0.1121, 0.2144], ["H", 0.7865, 0.6781, 0.2387], ["H", 0.3589, 0.7796, 0.2347], ["H", 0.2196, 0.0983, 0.9185], ["H", 0.8516, 0.8818, 0.8965], ["H", 0.9699, 0.2468, 0.9075], ["H", 0.0097, 0.7023, 0.9086]]}, "definitions": "The barrier for holes is the channel's valence edge less the insulator's, and that for electrons is the insulator's conduction edge less the channel's. By our own rule, the glass's valence edge passes over one filled level for every 20 anions, which in oxides usually puts it 0.2 to 0.7 eV under the highest, and with nitrogen can put it further. Its conduction edge passes over up to as many empty levels that are spread over fewer than ten atoms.", "run_times": ["r²SCAN and HSE06 on the channel in our DFT code, 2 runs (3 to 12 atoms): 17 to 235 s each on 16 vCPUs (AMD EPYC, Intel Xeon).", "melt, quench and vibrations of the glass with PET-MAD, 6 runs (123 atoms): 2,647 to 3,826 s each on 4 vCPUs (AMD EPYC).", "r²SCAN relaxation of the glass in our DFT code, 6 runs (123 atoms): 185 to 620 s each on 16 vCPUs (AMD EPYC).", "levels of the glass in our DFT code, once with HSE06 and twice with dielectric-dependent PBE0, 6 runs (123 atoms): 442 to 707 s each on 16 vCPUs (AMD EPYC, Intel Xeon).", "melt and quench of the film with PET-MAD, 16 runs (180 atoms): 2,513 to 4,135 s each on 4 vCPUs (AMD EPYC).", "relaxation of the sheet on the film with PET-MAD and D3, 16 runs (216 atoms): 531 to 1,102 s each on 4 vCPUs (AMD EPYC).", "r²SCAN+rVV10 relaxation of the stack in our DFT code, 16 runs (216 atoms): 117 to 343 s each on 16 vCPUs (AMD EPYC, Intel Xeon)."]}